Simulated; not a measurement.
{"formula": "Ni3P", "space_group": "P4_2/n", "property": "relaxed structure and formation energy", "method": {"name": "r²SCAN", "program": "dft", "known_error": "On compounds other than oxides and halides in our tests, it missed measured formation enthalpies by 0.06 eV per atom and volumes by 1.6% on average. Its competing phases and elements may have used any of our builds. Put on one zero, their energies agreed within 0.13 meV per atom in nine of ten, but about one magnetic run in fifty ended in another state."}, "notes": ["A learned potential took the relaxation's first steps, and DFT finished it. No distortion of lower symmetry was looked for, except any that an order of spins or orbitals brings, so the crystal may be unstable against one.", "The hull is built from a list of measured and predicted phases of these elements, in the same method. Most of those were relaxed by a learned potential and then loosely by DFT, which in a few left the potential's cell as it was.", "In our tests the cohesive energies of 22 transition metals missed by 0.4 eV per atom on average, and a compound carries its elements' errors in proportion.", "The states at the Fermi level are averaged over about 0.1 eV.", "A label such as Ni1 counts that element's sites, in the structure's order.", "The formation energy is relative to ferromagnetic fcc Ni and black P (measured enthalpies usually start from red P or else from white P, which lies higher)."], "structure": {"origin_choice": 2, "cell": {"a": 8.882, "c": 4.325}, "sites": [["Ni", "8g", 0.0252, 0.5762, 0.2467], ["Ni", "8g", 0.1144, 0.2181, 0.0268], ["Ni", "8g", 0.1415, 0.6742, 0.739], ["P", "8g", 0.0359, 0.2038, 0.5232]], "relaxed_in": "r²SCAN", "before_relaxation": {"source": "a calculated one from the Alexandria database", "space_group": "P4_2/n", "origin_choice": 2, "cell": {"a": 8.968, "c": 4.374}, "sites": [["Ni", "8g", 0.0254, 0.5754, 0.2474], ["Ni", "8g", 0.1142, 0.2192, 0.026], ["Ni", "8g", 0.1413, 0.6737, 0.74], ["P", "8g", 0.036, 0.2044, 0.5228]]}}, "values": {"formation_energy_eV_per_atom": -0.421, "energy_above_hull_meV_per_atom": 16, "cohesive_energy_eV_per_atom": 4.76, "band_gap_eV": 0.0, "states_at_fermi_level_per_eV_per_atom": 0.57, "unenhanced_sommerfeld_coefficient_mJ_per_K2_per_mol_of_atoms": 1.33, "density_g_per_cm3": 8.06, "volume_Å3_per_atom": 10.66, "magnetic_order": "none", "dimensions_of_bonding": 3, "is_polar": false, "nearest_neighbours_Å": {"Ni–P": 2.2}, "neighbours": {"Ni1": "3 P (1 at 2.21, 1 at 2.26 and 1 at 2.28 Å) and 10 Ni at 2.50 to 2.84 Å", "Ni2": "4 P at 2.26 to 2.33 Å and 10 Ni at 2.47 to 2.97 Å", "Ni3": "2 P at 2.20 and 2.22 Å and 12 Ni at 2.35 to 2.89 Å", "P": "9 Ni at 2.20 to 2.33 Å"}, "lowest_mixture_of_other_formulas": [{"formula": "Ni8P3", "space_group": "R-3c", "share_of_atoms": 0.917, "formation_energy_eV_per_atom": -0.46, "structure_is_from": "the Materials Project"}, {"formula": "Ni", "share_of_atoms": 0.083}], "energy_above_that_mixture_meV_per_atom": 0}, "measured": ["Measured on Ni3P (I-4): Sommerfeld coefficient 1.44 mJ/(K²·mol of atoms) (single crystal).", "Measured on Ni3P (I-4): band gap 0 eV (a metal, no gap).", "Measured on Ni3P (Fe3P type, I-4): density 7.7 g/cm³ (298 K).", "Measured on Ni3P (I-4): density 7.66 g/cm³ (X-ray).", "Measured on Ni3P (Fe3P type, I-4): formation enthalpy -202.5 kJ/mol (from red phosphorus).", "Measured on Ni3P (I-4): formation enthalpy -210 kJ/mol (298 K, thermochemical tables).", "Measured on Ni3P (I-4): formation enthalpy -52.4 kcal/mol (298 K).", "Measured on Ni3P (I-4): volume 10.98 Å³/atom (diffraction)."], "notes_on_the_results": {"notes": ["Through its 3 P, Ni1 shares edges with 3 Ni, and corners with 18 Ni (Ni–P–Ni 68 to 141°). Through its 4 P, Ni2 shares edges with 7 Ni, and corners with 18 Ni (Ni–P–Ni 71 to 145°). Through its 2 P, Ni3 shares corners with 16 Ni (Ni–P–Ni 68 to 145°).", "The crystal lies 16 meV per atom above another structure of this formula, a measured one (COD 9011823) in space group I-4. That structure has a formation energy of −0.438 eV per atom and 10.6 Å³ per atom, and is listed with 16 atoms in its primitive cell. On its own mesh of k-points, that structure's gap is zero in r²SCAN.", "No lower state came from starting with parallel or opposed spins."]}, "run_times": {"relaxation_and_ground_state": ["The learned potential PET-OMat, first guess at the structure, which DFT may not use (32 atoms): 12 s on 4 vCPUs (AMD EPYC).", "r²SCAN single point (32 atoms, 24 k-points, spin-polarised): 44 s on 4 vCPUs (AMD EPYC).", "r²SCAN single point, 10 runs: from 7 s (32 atoms, 90 k-points, light settings) to 37 s (32 atoms, 90 k-points, spin-polarised, light settings) on 16 vCPUs (AMD EPYC), summing to 4.0 min.", "r²SCAN relaxation (32 atoms, 108 k-points, 6 steps): 13 s on 16 vCPUs (AMD EPYC).", "r²SCAN single point with band energies (32 atoms, 160 k-points, bands at 100 k-points): 37 s on 16 vCPUs (AMD EPYC).", "Together these used 81 vCPU-minutes."]}}